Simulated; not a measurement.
{"formula": "RbTlMgF6", "space_group": "Imma", "property": "band gap", "method": {"name": "HSE06, without phonons or spin–orbit coupling, but for the values that name the coupling", "program": "dft"}, "notes": ["HSE06's band edges were sought on its k-mesh, at points where the ground state's bands lie at or near their edges, and where its own levels pointed to a narrower gap. So a place that symmetry doesn't fix is usually taken from those bands, and is only rough.", "The change that spin–orbit coupling makes to the gap is from HSE06 made self-consistent with it.", "Coordinates of k are in the reciprocal axes of the conventional cell."], "values": {"band_gap_eV": 5.03, "gap_type": "indirect", "valence_top_at": "near k = (0.5, 0, 0)", "conduction_bottom_at": "Γ", "least_direct_gap_eV": 5.18, "least_direct_gap_at": "Γ", "band_gap_with_spin_orbit_eV": 5.03, "least_direct_gap_with_spin_orbit_eV": 5.17}, "structure": {"cell": {"a": 7.441, "b": 7.877, "c": 10.57}, "sites": [["Rb", "4e", 0, 0.25, 0.5606], ["Tl", "4a", 0, 0, 0], ["Mg", "4c", 0.25, 0.25, 0.25], ["F", "4e", 0, 0.25, 0.284], ["F", "4e", 0, 0.25, 0.9031], ["F", "16j", 0.2249, 0.0716, 0.1161]], "relaxed_in": "r²SCAN", "starting_structure": "a calculated one from the Alexandria database"}, "ground_state": {"method": "r²SCAN", "program": "dft", "energy_above_hull_meV_per_atom": 28, "band_gap_eV": 3.7, "band_gap_with_spin_orbit_eV": 3.71, "magnetic_order": "none"}, "notes_on_the_results": {"on_the_method": {"known_error": "In our tests on ten ionic halides to which it gave 4 to 6 eV, HSE06 was 1.1 to 2.6 eV narrower than the measured band gap."}}, "run_times": {"this_property": ["HSE06 single point with band energies (18 atoms, 16 k-points, bands at 3 k-points): 18 s on 16 vCPUs (Intel Xeon).", "HSE06 single point (18 atoms, 16 k-points): 12 s on 16 vCPUs (Intel Xeon).", "HSE06+SOC single point (18 atoms, 16 k-points): 42 s on 16 vCPUs (AMD EPYC).", "Together these used 19 vCPU-minutes."]}}